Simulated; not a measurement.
{"formula": "Cr2B", "space_group": "Fddd", "property": "dilute substitutional solute", "of": {"solute": "Cu"}, "method": {"name": "r²SCAN supercell, relaxed in a fixed cell and corrected for its strain", "program": "dft", "known_error": "In pure non-magnetic metals, plain r²SCAN missed 22 measured heats of solution by 0.13 eV on average and up to 0.5, 32 changes of volume by 0.6 Å³ and up to 3.8, with transition metals' the worst, and 18 bindings with a vacancy by 0.07 eV and up to 0.2, and all three heats at saturation were 0.3 to 0.7 eV too high; no compound was checked; no magnet was checked in this functional."}, "notes": ["One atom of Cu took the place of one of Cr or B in an antiferromagnetic supercell of 96 atoms that repeats every 9.7 Å, and the atoms were relaxed in the fixed cell. Each of three unlike sites was calculated.", "An element's sites are numbered in the order in which the structure lists them.", "The remaining notes are on the crystal's structure and ground state.", "r²SCAN puts the magnetic metals Cr, Fe and Co too low in energy beside many of their compounds, so one that has been made can seem unstable, most of all where that element is among its competing phases.", "r²SCAN can give a metal moments that are too large, or that the real one lacks, and can choose the wrong order."], "caution": "Some of these results are doubtful; see the notes after them.", "values": {"replaces": "Cr", "site": ["Cr", "16f", 0.125, 0.2908, 0.125], "heat_of_solution_from_its_element_eV": 1.2, "chemical_potential_of_the_replaced_atom_for_that_heat_from_its_element_eV": 0.0, "heat_of_solution_at_saturation_eV": 1.2, "change_of_volume_Å3_per_solute_atom": 1.3}, "structure": {"origin_choice": 2, "cell": {"a": 4.228, "b": 7.338, "c": 14.582}, "sites": [["Cr", "16f", 0.125, 0.2908, 0.125], ["Cr", "16g", 0.125, 0.125, 0.5412], ["B", "16g", 0.125, 0.125, 0.2505]], "relaxed_in": "r²SCAN", "starting_structure": "a calculated one from the Materials Project"}, "ground_state": {"method": "r²SCAN", "program": "dft", "energy_above_hull_meV_per_atom": 58, "magnetic_order": "antiferromagnetic"}, "notes_on_the_results": {"notes": ["Its heat of solution on Cr1 is 1.20 eV, counted from fcc Cu (space group Fm-3m). By these energies the host lies above a mixture of other phases, and so can't grow in equilibrium. The conditions that those would set stand in for its growth, with a chemical potential, counted from the element at 0 K, of 0.00 eV for Cr. The heat would be 1.23 eV on Cr2 and 2.65 eV on B. None of the compounds of Cu that were calculated would form first in that growth, so the heat at saturation is the same. The higher the heat at saturation, the less dissolves. The host lies 58 meV per atom above its competing phases of other formulas, and is taken as level with them for the chemical potentials, which is a convention: setting them by the host and some of those phases could move a heat by many times that much.", "With the Cu on Cr1, relaxing moves the nearest atoms: 4 B by 0.03 Å outwards on average; 3 Cr by 0.05 Å outwards on average. The Cu ends 0.06 Å off the site, and as nearest neighbours has 4 B at 2.21 to 2.25 Å and 3 Cr at 2.49 Å. By the cell's stress and the host's bulk modulus, each atom of Cu would swell the crystal by 1.3 Å³, or 14% of a mean atom's volume. The Cu itself has next to no moment. The cell has a net moment of 0.88 μB.", "On Cr2 the Cu would change the volume by +2.2 Å³, and has 4 B at 2.22 to 2.27 Å and 3 Cr at 2.49 Å.", "With the Cu on B, a check fails. It changes the moments of atoms over 5.2 Å away by up to 0.5 μB, so the supercell has left the crystal's magnetic state. That bears only on a much dearer site's figure.", "No site between the atoms was calculated. Each cell was relaxed again after the Cu had been pushed 0.3 Å off its place, so that no symmetry could hold it. That gained no more than 0.02 eV. A lower form may still have been missed. Zero-point motion and the entropy of vibrations are left out.", "The remaining notes are on the crystal's structure and ground state.", "In its magnetic order, a distortion shifts atoms by up to 0.02 Å, which is averaged out in the structure that is given."]}, "run_times": {"this_property": ["Choice of a supercell: 2 s on 16 vCPUs (AMD EPYC).", "r²SCAN single point (12 atoms, 1,280 k-points, spin-polarised): 2.3 min on 16 vCPUs (AMD EPYC).", "r²SCAN single point, 8 runs (spin-polarised): from 2.0 min (12 atoms, 1,280 k-points) to 5.4 min (96 atoms, 24 k-points) on 16 vCPUs (AMD EPYC), summing to 33 min.", "r²SCAN single point, 6 runs (96 atoms, 160 k-points, spin-polarised): 12 to 15 min each on 32 vCPUs (AMD EPYC), summing to 81 min.", "r²SCAN relaxation in a fixed cell, 9 runs (96 atoms, 24 k-points, spin-polarised): from 6.1 min (6 steps) to 14 min (7 steps) on 16 vCPUs (AMD EPYC), summing to 77 min.", "Together these used 73 vCPU-hours.", "Its runs, timed or not, include those on the perfect crystal, but not any shared ones behind its elements' energies and its competing phases."]}}